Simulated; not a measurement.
{"formula": "Ga2GeO5", "space_group": "Cmcm", "property": "point defect", "of": {"defect": "interstitial H"}, "method": {"name": "HSE06 supercell at one k-point, with the atoms held where r²SCAN left them after a search in PBEsol, and corrected for its size", "program": "VASP 6.6.1, with our DFT code for the band gap and the permittivities, and pydefect 0.10.1 for the correction", "known_error": "Hydrogen's levels were 0.09 eV from measured ones on average in eight semiconductors, though in wide gaps it came out deep where a shallow state is also seen."}, "notes": ["Charges from +1 to −1 were calculated, in a supercell of 80 atoms whose images lie 9.6 Å apart. There, at one mean-value k-point, away from Γ, VASP relaxed eleven defect structures with PBEsol, and then, with r²SCAN, the best at each charge that the defect held. A relaxation stops, often at its first step in the second functional, once it is predicted to gain under 4 meV more in the first or 8 meV in the second, and that gain is counted. One that runs out of steps may have up to 50 meV left. The size correction (after Kumagai and Oba) uses a static permittivity of 10 to 36 by axis.", "Only its likeliest places were calculated, so a lower one may have been missed. Only the nearest neighbours are listed, so longer bonds may be left out.", "The remaining notes are on the crystal's structure and ground state.", "The gap in r²SCAN is typically 20 to 30% too narrow, by our tests."], "caution": "Some of these results are doubtful; see the notes after them.", "values": {"host_band_gap_eV": 4.55, "stable_charges": [1, -1], "further_charges_may_be_stable": true, "transition_levels": [{"charges": "+1/-1", "above_valence_band_eV": 4.46, "below_conduction_band_eV": 0.08}]}, "structure": {"cell": {"a": 3.65, "b": 9.767, "c": 9.594}, "sites": [["Ga", "8f", 0, 0.133, 0.0678], ["Ge", "4c", 0, 0.8149, 0.25], ["O", "4c", 0, 0.2566, 0.25], ["O", "8f", 0, 0.0549, 0.6157], ["O", "8f", 0, 0.3112, 0.589]], "relaxed_in": "r²SCAN", "starting_structure": "a calculated one from the Alexandria database"}, "ground_state": {"method": "r²SCAN", "program": "our DFT code", "energy_above_hull_meV_per_atom": 56, "magnetic_order": "none"}, "notes_on_the_results": {"notes": ["VASP then ran HSE06 on three of the defect's structures and on the perfect cell, with the atoms held. Those are the states that were stable in r²SCAN or might become so, and the hybrid hasn't tested any other charge. The valence-band top is the perfect cell's highest level, moved by r²SCAN's step from its k-point to the true top, and the gap of 4.5 eV is HSE06's by our DFT code.", "As the Fermi level rises through the gap, the defect's charge goes from +1 to −1. (+1/−1) lies 4.46 eV above the valence-band top and 0.08 eV below the conduction-band bottom. It takes more than one electron at once, but there the charge 0 lies 0.07 eV higher by a hydrogen-like estimate, so near that a negative U isn't shown.", "Counting from the valence-band top, the study from r²SCAN's energies, in the same gap, has (+1/−1) at 4.34 eV.", "At a charge of +1, it has 1 O at 1.00 Å. At a charge of −1, it has 2 Ga at 1.63 Å, and one O atom has moved 0.9 Å away from it.", "The level (+1/−1) lies so near the conduction-band bottom that the charge −1 may not be stable. HSE06 often makes so wide a gap too narrow, by a few tenths of an eV or, in the widest, by over 2 eV, so levels may lie further from one edge or both than is given, and one just inside the true gap may be missed."]}, "run_times": {"this_property": ["Our DFT code, r²SCAN single point (16 atoms, 81 k-points): 7 s on 4 vCPUs (AMD EPYC).", "Our DFT code, HSE06 single point with band energies (16 atoms, 30 k-points, bands at 3 k-points): 43 s on 16 vCPUs (AMD EPYC).", "Our DFT code, r²SCAN single point with band energies (16 atoms, 108 k-points, bands at 4 k-points): 9 s on 4 vCPUs (AMD EPYC).", "Our DFT code, r²SCAN DFPT Γ-point phonons, permittivity and Born charges with their ground state (16 atoms, 81 k-points, further k-points of its own for the field's response): 37 s on 16 vCPUs (AMD EPYC).", "pydefect, finite-size charge corrections, 16 runs: 2 to 5 s each on 4 vCPUs (AMD EPYC), summing to 51 s.", "Its runs, timed or not, include those on the perfect crystal, and the semilocal search for the defect's structures."]}}